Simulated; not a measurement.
{"material": "amorphous SiO₂/largely crystalline HfO₂ with an oxide layer of 75% Sn and 25% Ce", "family": "dipole layers between amorphous silica and largely crystalline hafnia", "design": {"dopant": "Sn", "codopant": "Ce", "share": 25}, "added_cations_1e14_per_cm2": {"Ce": 1.81, "Sn": 5.44}, "method": "Learned potentials made this structure. NEP89 quenched the two films, and PET-MAD relaxed them, and then, with every mass set to 25 u, melted the middle of the stack at 5000 K, held it at 3200 K for 4.5 ps, cooled it to 1400 K in 9 ps and then to 100 K, and relaxed it. r²SCAN at 500 eV (PAW, Γ point, dipole correction) then relaxed it for up to 12 steps, towards 0.12 eV/Å. Atoms tagged 0 stayed where the potentials put them, and those tagged 2 moved as one body. The undoped stacks' and crystalline oxides' values were calculated beforehand in the DFT code, with the same PAW files. A threshold shift is the vacuum step of a blank, which is the same stack with a layer of HfO₂, less this stack's.", "check_against_measurements": "This method missed its check: for six elements, differences between mean shifts were 0.32 V off, where 0.25 was allowed and predicting no change gives 0.44. That supports a large change's direction, and not its size. The other quantities are unchecked. No measured shift was compared for Ce. No measured shift was compared for Sn.", "limits": "There is no silicon channel, gate metal or fixed charge, and the layer was put at the interface by hand. The potentials have no explicit long-range electrostatics. PET-MAD's energies favour large dipoles more than r²SCAN's do, so it probably exaggerates differences between layers. The slab's free faces can set its gap. The melt's height is fixed by an assumed volume for each oxide, which the added thickness mostly repeats.", "note": "This is one small glass. Its step scatters from glass to glass by 0.6 to 1.2 V, depending on the layer, so only the mean of many is a prediction. A state's shares are as the DFT code divides it among the atoms, and another division would give other shares.", "zero_of_the_shifts": "The blank only adds HfO₂ to HfO₂, which should shift nothing, yet its vacuum step lies 0.26 ± 0.05 V from that of the stack with no layer, for an unknown cause. So the zero of these shifts is unsure by about that much, and those from the blank were mostly more negative than the measured ones. This layer's mean shift is negative from the blank and positive from the stack with no layer, so the calculation doesn't show which way it moves a threshold.", "threshold_shift_of_all_cells_V": {"mean": -0.17, "standard_error": 0.061, "cells": 120, "mean_from_the_stack_with_no_layer": 0.108}, "r2SCAN": {"vacuum_step_hafnia_less_silica_eV": -2.049, "slab_gap_eV": 1.864, "highest_filled_state_shares": {"Si": 0.02, "O": 0.95, "Hf": 0.01, "Ce": 0.01, "Sn": 0.01}, "lowest_empty_state_shares": {"Si": 0.0, "O": 0.04, "Hf": 0.0, "Ce": 0.96, "Sn": 0.0}, "threshold_shift_V": 0.117, "largest_force_left_eV_per_angstrom": 0.075, "dopants": {"Ce": {"effective_coordination_number": 4.54, "oxygen_bond_angstrom": 2.221, "share_of_its_oxygens_on_Si": 0.64, "share_of_its_oxygens_on_Hf": 0.36}, "Sn": {"effective_coordination_number": 5.02, "oxygen_bond_angstrom": 2.02, "share_of_its_oxygens_on_Si": 0.3, "share_of_its_oxygens_on_Hf": 0.63}}, "Si_O_Si_bridges": 41, "oxygens_on_one_Si": 14, "O_O_bonds": 0}, "structure_from_the_learned_potentials": {"cell_angstrom": [10.5, 10.5, 29.0], "elements": "Si O O O O Si Si O O O Si O Si O O Si Si O Si Si O O O O O O O Si O O Si O O O O O O O Si O Si Si O O Si O Si O O O O Si O O O O Si O O O Si O O Si O O Si O O Si Si Si O Hf Hf O O O O O O O O Hf O Hf O O O O O Hf O Hf O Hf O O O O O Hf Hf O O Hf Hf O O O O O Hf Hf O O O O Hf Hf O O O O Hf Hf O O O O Hf Hf O O Hf Hf O Hf Hf O O O Hf O O O O O O O Ce Sn Ce O O O O Sn O O Sn Sn O Sn O O O Sn", "tags": "000001011011011100101010101100101100001101100101011011011110000110100100221222121111112221212121122121112212111222111122122112111222222112212211111111111111111111111111", "positions_angstrom": [[2.89, 8.423, 5.605], [7.888, 6.806, 5.953], [8.286, 2.009, 6.931], [9.665, 8.575, 5.457], [4.387, 8.602, 5.029], [9.864, 3.362, 11.899], [6.776, 9.222, 8.486], [4.188, 3.412, 9.509], [8.773, 6.221, 13.001], [8.072, 8.752, 7.622], [8.779, 9.917, 13.59], [0.855, 6.094, 17.446], [1.938, 3.24, 6.672], [6.89, 10.224, 9.738], [8.146, 0.678, 14.484], [7.875, 6.356, 9.338], [1.843, 8.073, 8.146], [3.144, 2.26, 6.192], [9.722, 6.387, 11.693], [1.388, 6.0, 6.146], [6.388, 2.518, 10.353], [4.971, 0.527, 5.439], [0.352, 7.564, 11.778], [1.742, 9.541, 5.247], [5.787, 4.174, 12.306], [8.966, 5.626, 8.141], [8.94, 6.945, 10.386], [6.901, 3.869, 11.134], [0.643, 9.047, 7.605], [0.4, 2.81, 6.368], [0.514, 1.126, 9.916], [2.182, 4.626, 5.909], [2.196, 9.127, 12.353], [8.219, 3.398, 11.936], [7.006, 9.18, 5.194], [5.868, 2.868, 5.884], [1.496, 6.551, 7.678], [10.315, 5.756, 5.849], [1.238, 8.778, 11.1], [6.743, 7.549, 9.078], [8.16, 8.385, 6.028], [6.237, 8.5, 13.466], [5.251, 9.511, 14.233], [10.125, 0.452, 5.977], [8.85, 5.644, 6.518], [10.263, 2.252, 10.795], [0.329, 9.528, 6.067], [2.002, 8.202, 9.744], [4.987, 1.571, 7.943], [0.464, 10.121, 10.52], [10.314, 4.872, 11.45], [9.874, 1.693, 6.949], [2.099, 1.575, 9.878], [6.26, 8.786, 11.865], [2.157, 7.042, 5.169], [8.496, 10.165, 11.986], [6.97, 10.173, 11.397], [7.134, 5.15, 10.181], [6.238, 0.86, 12.215], [5.635, 9.435, 7.359], [4.702, 1.822, 6.35], [6.578, 3.609, 8.245], [3.113, 8.473, 7.222], [10.474, 6.276, 16.082], [9.009, 6.09, 19.55], [1.97, 3.516, 8.257], [2.609, 3.113, 9.699], [10.328, 1.296, 8.433], [8.047, 4.34, 6.054], [5.518, 2.686, 9.011], [7.188, 3.207, 6.775], [5.518, 9.542, 5.746], [3.491, 2.171, 22.143], [10.49, 0.701, 23.536], [3.424, 10.265, 19.735], [6.986, 2.171, 22.148], [5.236, 4.658, 23.913], [5.242, 7.1, 23.964], [5.136, 8.84, 20.258], [5.242, 9.908, 23.909], [6.947, 1.167, 18.356], [3.58, 3.655, 18.229], [0.098, 8.475, 18.492], [3.502, 4.944, 19.832], [3.159, 7.902, 15.093], [0.061, 4.857, 19.867], [10.488, 4.699, 21.956], [10.485, 7.422, 22.151], [10.496, 9.95, 21.952], [3.519, 6.399, 18.323], [1.743, 9.905, 23.907], [4.167, 9.577, 15.944], [3.488, 4.7, 21.957], [5.216, 2.357, 18.682], [10.488, 2.174, 22.15], [7.095, 5.126, 19.799], [1.668, 6.09, 20.039], [3.489, 7.42, 22.153], [8.736, 4.658, 23.911], [8.619, 8.821, 20.23], [6.993, 7.418, 22.145], [10.023, 2.848, 15.267], [8.532, 7.822, 18.165], [1.856, 8.867, 20.311], [1.743, 1.847, 23.959], [3.491, 0.701, 23.534], [1.882, 2.437, 18.173], [8.735, 7.103, 23.971], [5.172, 7.762, 16.5], [5.696, 0.776, 16.074], [8.896, 1.873, 16.765], [3.495, 9.945, 21.952], [6.989, 5.952, 23.54], [8.737, 3.288, 22.438], [4.139, 2.447, 13.633], [5.163, 3.525, 20.309], [6.922, 6.52, 18.306], [10.317, 9.82, 13.92], [6.988, 0.703, 23.539], [8.738, 8.538, 22.436], [3.4, 8.982, 18.123], [1.736, 4.655, 23.912], [8.743, 9.911, 23.904], [10.12, 4.799, 15.458], [6.945, 10.224, 19.878], [1.738, 8.536, 22.435], [6.743, 9.041, 18.294], [8.942, 0.81, 19.792], [1.848, 3.532, 20.234], [5.236, 1.852, 23.966], [5.238, 3.29, 22.438], [5.242, 8.536, 22.437], [1.732, 7.097, 23.965], [6.989, 9.948, 21.955], [10.484, 5.951, 23.541], [5.215, 7.549, 18.576], [1.164, 2.428, 16.352], [1.74, 3.289, 22.436], [3.486, 5.95, 23.543], [5.184, 0.865, 20.1], [8.737, 1.851, 23.965], [6.99, 4.696, 21.957], [10.476, 9.955, 19.866], [1.436, 0.766, 19.364], [3.216, 5.444, 13.783], [5.74, 4.953, 15.492], [8.929, 6.704, 16.493], [2.401, 3.899, 11.119], [0.553, 7.28, 14.998], [2.439, 10.228, 15.364], [7.667, 5.507, 14.689], [1.85, 7.499, 18.568], [6.115, 1.989, 13.983], [6.965, 3.683, 18.388], [7.78, 8.686, 14.04], [5.265, 6.049, 20.092], [7.887, 3.403, 14.726], [8.632, 2.465, 18.664], [8.696, 3.641, 20.362], [5.894, 6.946, 13.75], [1.528, 8.843, 14.233], [7.602, 0.299, 16.487], [10.413, 2.868, 13.329], [4.435, 6.391, 15.068], [10.452, 3.38, 18.488], [3.604, 1.152, 18.161], [8.86, 9.45, 16.985], [3.746, 4.048, 12.571]]}, "structure_after_r2SCAN": {"cell_angstrom": [10.5, 10.5, 29.0], "elements": "Si O O O O Si Si O O O Si O Si O O Si Si O Si Si O O O O O O O Si O O Si O O O O O O O Si O Si Si O O Si O Si O O O O Si O O O O Si O O O Si O O Si O O Si O O Si Si Si O Hf Hf O O O O O O O O Hf O Hf O O O O O Hf O Hf O Hf O O O O O Hf Hf O O Hf Hf O O O O O Hf Hf O O O O Hf Hf O O O O Hf Hf O O O O Hf Hf O O Hf Hf O Hf Hf O O O Hf O O O O O O O Ce Sn Ce O O O O Sn O O Sn Sn O Sn O O O Sn", "tags": "000001011011011100101010101100101100001101100101011011011110000110100100221222121111112221212121122121112212111222111122122112111222222112212211111111111111111111111111", "positions_angstrom": [[2.89, 8.423, 5.605], [7.888, 6.806, 5.953], [8.286, 2.009, 6.931], [9.665, 8.575, 5.457], [4.387, 8.602, 5.029], [9.837, 3.45, 11.818], [6.776, 9.222, 8.486], [4.189, 3.372, 9.559], [8.735, 6.352, 12.934], [8.072, 8.752, 7.622], [8.72, 10.1, 13.488], [0.646, 6.273, 17.508], [1.938, 3.24, 6.672], [6.876, 10.32, 9.653], [8.129, 0.893, 14.358], [7.892, 6.409, 9.304], [1.843, 8.073, 8.146], [3.144, 2.26, 6.192], [9.704, 6.477, 11.641], [1.388, 6.0, 6.146], [6.43, 2.55, 10.326], [4.971, 0.527, 5.439], [0.357, 7.623, 11.781], [1.742, 9.541, 5.247], [5.739, 4.234, 12.208], [8.966, 5.626, 8.141], [8.959, 7.046, 10.322], [6.895, 3.931, 11.075], [0.643, 9.047, 7.605], [0.4, 2.81, 6.368], [0.496, 1.152, 9.911], [2.182, 4.626, 5.909], [2.196, 9.219, 12.292], [8.194, 3.459, 11.905], [7.006, 9.18, 5.194], [5.868, 2.868, 5.884], [1.496, 6.551, 7.678], [10.315, 5.756, 5.849], [1.233, 8.823, 11.062], [6.726, 7.584, 9.087], [8.16, 8.385, 6.028], [6.18, 8.651, 13.34], [5.132, 9.644, 14.035], [10.125, 0.452, 5.977], [8.85, 5.644, 6.518], [10.238, 2.304, 10.758], [0.329, 9.528, 6.067], [2.005, 8.215, 9.74], [4.987, 1.571, 7.943], [0.428, 10.142, 10.491], [10.264, 4.958, 11.365], [9.874, 1.693, 6.949], [2.083, 1.584, 9.899], [6.258, 8.893, 11.739], [2.157, 7.042, 5.169], [8.452, 10.343, 11.888], [6.93, 10.304, 11.299], [7.148, 5.213, 10.148], [6.152, 0.946, 12.135], [5.635, 9.435, 7.359], [4.702, 1.822, 6.35], [6.578, 3.609, 8.245], [3.113, 8.473, 7.222], [10.364, 6.464, 16.063], [8.882, 6.464, 19.404], [1.97, 3.516, 8.257], [2.596, 3.115, 9.695], [10.328, 1.296, 8.433], [8.047, 4.34, 6.054], [5.52, 2.681, 9.007], [7.188, 3.207, 6.775], [5.518, 9.542, 5.746], [3.395, 2.577, 21.897], [10.394, 1.107, 23.29], [3.348, 10.635, 19.506], [6.89, 2.577, 21.902], [5.139, 5.064, 23.667], [5.145, 7.506, 23.718], [5.06, 9.231, 20.02], [5.146, 10.314, 23.663], [6.843, 1.532, 18.134], [3.497, 4.015, 18.001], [0.024, 8.767, 18.313], [3.407, 5.305, 19.602], [3.077, 8.082, 15.007], [-0.015, 5.263, 19.57], [10.391, 5.105, 21.71], [10.389, 7.828, 21.905], [10.4, 10.356, 21.706], [3.398, 6.743, 18.07], [1.647, 10.311, 23.661], [4.112, 9.819, 15.746], [3.392, 5.106, 21.711], [5.125, 2.725, 18.453], [10.392, 2.58, 21.904], [6.983, 5.47, 19.575], [1.618, 6.471, 19.908], [3.393, 7.826, 21.907], [8.64, 5.064, 23.666], [8.517, 9.197, 19.993], [6.897, 7.824, 21.899], [9.967, 3.062, 15.152], [8.44, 8.148, 18.016], [1.771, 9.244, 20.075], [1.647, 2.253, 23.713], [3.395, 1.107, 23.288], [1.811, 2.781, 17.981], [8.638, 7.509, 23.725], [5.142, 8.022, 16.305], [5.639, 0.974, 15.853], [8.832, 2.107, 16.61], [3.399, 10.351, 21.706], [6.893, 6.358, 23.294], [8.641, 3.694, 22.192], [4.08, 2.626, 13.603], [5.102, 3.924, 20.064], [6.828, 6.874, 18.114], [10.25, 9.933, 13.808], [6.892, 1.109, 23.293], [8.642, 8.944, 22.19], [3.347, 9.318, 17.917], [1.64, 5.061, 23.666], [8.646, 10.317, 23.658], [10.018, 5.01, 15.411], [6.84, 10.597, 19.642], [1.642, 8.942, 22.19], [6.645, 9.411, 18.038], [8.838, 1.172, 19.576], [1.749, 3.911, 19.981], [5.14, 2.258, 23.72], [5.142, 3.697, 22.192], [5.146, 8.942, 22.191], [1.636, 7.503, 23.719], [6.893, 10.354, 21.709], [10.388, 6.357, 23.295], [5.116, 7.898, 18.363], [1.133, 2.682, 16.168], [1.643, 3.695, 22.19], [3.39, 6.356, 23.297], [5.096, 1.256, 19.887], [8.64, 2.257, 23.719], [6.894, 5.102, 21.711], [10.374, 10.324, 19.617], [1.35, 1.119, 19.148], [3.2, 5.661, 13.601], [5.624, 5.14, 15.406], [8.833, 6.963, 16.389], [2.347, 3.963, 11.07], [0.551, 7.47, 15.06], [2.368, 10.426, 15.185], [7.588, 5.713, 14.651], [1.766, 7.841, 18.407], [6.098, 2.195, 13.822], [6.891, 4.044, 18.137], [7.693, 8.901, 13.965], [5.146, 6.429, 19.86], [7.824, 3.626, 14.612], [8.537, 2.82, 18.45], [8.606, 4.015, 20.115], [5.851, 7.099, 13.639], [1.46, 8.992, 14.134], [7.529, 0.543, 16.343], [10.414, 3.017, 13.252], [4.363, 6.595, 14.944], [10.352, 3.702, 18.261], [3.528, 1.504, 17.948], [8.861, 9.791, 16.887], [3.693, 4.186, 12.489]]}, "run_times": ["melt and quench of 2 cells with the learned potential PET-MAD, 64 runs (168 atoms): 2,030 to 7,468 s each on 4 vCPUs (AMD EPYC, Intel Xeon).", "r²SCAN relaxation, 128 runs (168 atoms): 374 to 7,427 s each on 16 vCPUs (AMD EPYC, Intel Xeon).", "HSE06 single point, 3 runs (168 atoms): 549 to 1,929 s each on 16 vCPUs (AMD EPYC, Intel Xeon)."]}